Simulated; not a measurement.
{"formula": "ZrRh", "space_group": "Cmcm", "property": "Bader charges", "method": {"name": "r²SCAN, with Bader's analysis of the density", "program": "our DFT code", "known_error": "In our tests on over 100 crystals, our DFT code's and VASP's mean charges of an element differed by 0.01 e in the median, and by about 0.3 e at most, in perchlorates, where our DFT code's match a calculation with all the electrons."}, "notes": ["A Bader charge is not an oxidation state: in a salt it's usually smaller, and in an alloy it also counts how the atoms share the space.", "Our own script averages the atoms' charges, and gives any maximum of the density on a bond between two like atoms of a non-metal or metalloid to those atoms.", "Electrons between the atoms, as in an electride, count as an atom's unless the density has a maximum there."], "caution": "The crystal's structure or ground state is in some doubt; see the notes after the results.", "values": {"mean_charges_e": {"Zr": 1.58, "Rh": -1.58}, "mean_basin_volumes_Å3": {"Zr": 13.8, "Rh": 22.2}}, "structure": {"cell": {"a": 3.218, "b": 10.055, "c": 4.453}, "sites": [["Zr", "4c", 0, 0.1403, 0.25], ["Rh", "4c", 0, 0.4067, 0.25]], "relaxed_in": "r²SCAN", "starting_structure": "a calculated one from the Alexandria database"}, "ground_state": {"method": "r²SCAN", "program": "our DFT code", "energy_above_hull_meV_per_atom": 20, "magnetic_order": "none"}, "notes_on_the_results": {"notes": ["The remaining notes are on the crystal's structure and ground state.", "The crystal's relaxation began in space group P2_1/m with 4 atoms in the primitive cell, and ended within 0.03 Å of the higher symmetry of space group Cmcm.", "The crystal lies 20 meV per atom above another structure of this formula, one from the Materials Project in space group Pnma."]}, "run_times": {"this_property": ["Our DFT code, r²SCAN single point with Bader charges (4 atoms, 2,940 k-points): 6 s on 16 vCPUs (AMD EPYC)."]}}